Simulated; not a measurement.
{"formula": "Rb3Ta2AsS11", "space_group": "Cc", "property": "the gap in a hybrid that is tuned to an exact condition in this crystal", "method": {"name": "an optimally tuned hybrid, starting from the crystal as relaxed in r²SCAN+rVV10", "program": "Our DFT code; Quantum ESPRESSO 7.5 and the patched development version 8.0dev_s227 for the tuning; Wannier90 4.0.3", "run_in": "an optimally tuned hybrid with spin–orbit coupling", "in_general": "It is a PBE-based variant of Wing et al.'s hybrid (arXiv:2012.03278). Exact exchange has a share 1/ε∞ at long range. At short range it is tuned until removing an electron from a valence Wannier function costs its level's depth. Elements beyond Ni bring spin–orbit coupling. On 16 simple solids' measured cells, ours missed measured gaps by 0.13 eV on average, 0.4 at worst, allowing for omitted zero-point motion. Quantum ESPRESSO gives the energies, Wannier90 the function, pydefect the images' term and our DFT code the bands. Our own scripts find the share and the function's level and spread, and take spin–orbit coupling and off-mesh edges from a simpler hybrid.", "caveats": ["With r²SCAN's permittivity in place of a hybrid's, this version's gaps lay 0.1 eV under the published method's on average in 16 solids, and 0.3 eV under at most."]}, "notes": ["The crystal as relaxed in r²SCAN+rVV10 was calculated, with no atom moved, in a hybrid based on PBE whose share of exact exchange changes smoothly with the distance between electrons, from one value to another, and is half-way at 1.3 Å. That distance, set by a range parameter of 0.2 per bohr, is held fixed. Quantum ESPRESSO and Wannier90 tuned the share, and our DFT code gave the bands.", "The share at short range was tuned on a Wannier function of the topmost isolated valence bands (30 per formula unit), the one whose mean level was highest in a first trial. Its centre is at S, and its spread is 2.32 Å².", "None of the solids behind this hybrid's stated error has an element beyond Ba, so its error here may be larger."], "values": {"band_gap_by_the_optimally_tuned_hybrid_in_eV": 3.29, "excess_of_the_least_direct_gap_over_the_band_gap_by_the_optimally_tuned_hybrid_in_eV": 0.08, "tuned_share_of_exact_exchange_at_short_range_in_%": 26, "spread_of_the_Wannier_function_that_it's_tuned_on_in_Å²": 2.32}, "structure": {"cell": {"a": 14.492, "b": 12.793, "c": 9.602, "beta": 99.45}, "sites": [["Rb", "4a", 0, 0.0655, 0], ["Rb", "4a", 0.1175, 0.4188, 0.7573], ["Rb", "4a", 0.2478, 0.0782, 0.6701], ["Ta", "4a", 0.1998, 0.2303, 0.2773], ["Ta", "4a", 0.3851, 0.2928, 0.091], ["As", "4a", 0.4656, 0.1568, 0.8296], ["S", "4a", 0.0317, 0.1672, 0.681], ["S", "4a", 0.0959, 0.3047, 0.074], ["S", "4a", 0.1177, 0.3424, 0.4293], ["S", "4a", 0.1328, 0.0826, 0.3308], ["S", "4a", 0.202, 0.2085, 0.0217], ["S", "4a", 0.2986, 0.4566, 0.0359], ["S", "4a", 0.3052, 0.4057, 0.2415], ["S", "4a", 0.332, 0.2509, 0.473], ["S", "4a", 0.3658, 0.1673, 0.3024], ["S", "4a", 0.3997, 0.3151, 0.8379], ["S", "4a", 0.4012, 0.1032, 0.0196]], "relaxed_in": "r²SCAN+rVV10", "starting_structure": "a measured one from the Crystallography Open Database"}, "notes_on_the_results": {"notes": ["At long range the share is 20.4%, the inverse of the electronic permittivity, which by perturbation theory in r²SCAN is 4.89, the mean of the principal values 4.19, 4.34 and 6.15.", "In exact theory, taking an electron out of the highest filled level costs just that level's depth. A solid's bands are too spread out to show whether a hybrid obeys this, so it is asked of the function. In a cell of 34 atoms, with 0.44 eV added for the hole's periodic images, taking the electron out cost 0.04 eV more than the depth at a share of 24%, and 0.04 eV less than the depth at a share of 28%. A straight line through those gives the tuned share, 26.0%. An error of a tenth in the images' term would move that by 2.3 points.", "Band gap in the tuned hybrid, with spin–orbit coupling: 3.29 eV, indirect, from Γ to a point near k = (0.85, 0, −0.58). The least direct gap is 3.37 eV, at a point near k = (0.71, 0.02, 0.39). Without the coupling the band gap is 3.32 eV. The change that the coupling makes was found on a coarser k-mesh. Here k is in the reciprocal axes of the conventional cell."]}, "run_times": {"this_calculation": ["Our DFT code, r²SCAN DFPT permittivity and Born charges with their ground state (34 atoms, 24 k-points, further k-points of its own for the field's response): 66 s on 16 vCPUs (AMD EPYC).", "pydefect, image-charge correction: 2 s on 4 vCPUs (AMD EPYC).", "Our DFT code, PBE-based global hybrid single point with band energies, 2 runs (34 atoms): 6.3 min (12 k-points, bands at 5 k-points) and 10 min (9 k-points, bands at 7 k-points) on 32 vCPUs.", "Our DFT code, range-separated hybrid single point, 2 runs (34 atoms): 3.3 min (9 k-points) and 6.7 min (12 k-points) on 32 vCPUs (Intel Xeon).", "Our DFT code, r²SCAN+SOC single point with band energies (34 atoms, 8 k-points, with a search for the band edges over many further k-points): 41 s on 16 vCPUs (AMD EPYC).", "Our DFT code, PBE-based global hybrid+SOC single point with band energies (34 atoms, 9 k-points, bands at 2 k-points): 2.2 h on 8 vCPUs (Intel Xeon)."]}}